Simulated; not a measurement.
{"formula": "ScMoO2", "space_group": "C2/c", "property": "Bader charges", "method": {"name": "r²SCAN+U (U = 2.7 eV on Mo), with Bader's analysis of the density", "program": "our DFT code", "known_error": "In our tests on over 100 crystals, our DFT code's and VASP's mean charges of an element differed by 0.01 e in the median, and by about 0.3 e at most, in perchlorates, where our DFT code's match a calculation with all the electrons."}, "notes": ["A Bader charge is not an oxidation state: in a salt it's usually smaller, and in an alloy it also counts how the atoms share the space.", "Our own script averages the atoms' charges, and gives any maximum of the density on a bond between two like atoms of a non-metal or metalloid to those atoms.", "The remaining notes are on the crystal's structure and ground state.", "In r²SCAN+U, our DFT code puts Mo₂O₃, of which our lists have no measured sample, 0.2 eV per Mo below a mixture of Mo and MoO₂, with the metal at its fitted energy. VASP, whose U acts on other orbitals, puts it 0.1 eV above. So the energy of a reaction in which trivalent Mo changes its valence is unsure by a few tenths of an eV per Mo, which can bear on the energy above the hull.", "A non-collinear magnetic order, of which none was calculated, may be lower.", "The gap in r²SCAN+U may be too narrow, but a U on Mo or W can also open a gap in a crystal that is really a metal.", "r²SCAN+U can choose the wrong magnetic order, or give one to a crystal that really has none."], "caution": "The crystal's structure or ground state is in some doubt; see the notes after the results.", "structure": {"cell": {"a": 12.768, "b": 3.187, "c": 5.553, "beta": 98.29}, "sites": [["Sc", "4c", 0.25, 0.25, 0], ["Mo", "4e", 0, 0.2039, 0.25], ["O", "8f", 0.1681, 0.2461, 0.3057]], "relaxed_in": "r²SCAN+U (U = 2.7 eV on Mo)", "starting_structure": "a calculated one from the Alexandria database"}, "values": {"mean_charges_e": {"Sc": 2.09, "Mo": 0.68, "O": -1.39}, "mean_basin_volumes_Å3": {"Sc": 8.3, "Mo": 21.4, "O": 13.1}}, "ground_state": {"method": "r²SCAN+U", "program": "our DFT code", "energy_above_hull_meV_per_atom": 277, "magnetic_order": "antiferromagnetic"}, "notes_on_the_results": {"notes": ["The remaining notes are on the crystal's structure and ground state.", "The crystal's relaxation began in space group R-3m with 4 atoms in the primitive cell, and didn't keep that symmetry.", "The lowest calculated mixture of competing phases rests on the fitted energy of Mo, with which that metal's compounds are usually off by 0.1 eV for each of its atoms, and seldom by over 0.3. Alloys and other metal-rich compounds of Mo are left out in r²SCAN+U, and one of them might lower the mixture.", "A U works against bonds between atoms of Mo or W, and favours moments in their place: in our tests with r²SCAN, it removed the pairs of MoO₂'s measured structure, and took the real La₂Mo₂O₇ from 9 to 67 meV per atom above the hull. Here such atoms have moments and lie near enough to bond, so those moments, the structure and any gap may be false, and the crystal may seem more stable than it is."]}, "run_times": {"this_property": ["Our DFT code, r²SCAN+U single point with Bader charges (16 atoms, 400 k-points, spin-polarised): 56 s on 16 vCPUs (AMD EPYC)."]}}